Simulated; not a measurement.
{"formula": "Ba3P2Se8", "space_group": "P2_1/c", "property": "point defect", "of": {"defect": "interstitial Li"}, "method": {"name": "HSE06 supercell at one k-point, with the atoms held where r²SCAN+rVV10 left them after a search in PBEsol, and corrected for its size", "program": "VASP 6.6.1, with our DFT code for the band gap and the permittivities, and pydefect 0.10.1 for the correction"}, "notes": ["Charges from +1 to −1 were calculated, in a supercell of 104 atoms whose images lie 13.8 Å apart. There, at one mean-value k-point, away from Γ, VASP relaxed six defect structures with PBEsol, and then, with r²SCAN+rVV10, the best at each charge that the defect held. A relaxation stops, often at its first step in the second functional, once it is predicted to gain under 4 meV more in the first or 8 meV in the second, and that gain is counted. One that runs out of steps may have up to 50 meV left. The size correction (after Kumagai and Oba) uses a static permittivity of 11.2 to 13.6 by axis.", "Only its likeliest places were calculated, so a lower one may have been missed. Only the nearest neighbours are listed, so longer bonds may be left out.", "The remaining notes are on the crystal's structure and ground state.", "The gap in r²SCAN+rVV10 is typically 20 to 30% too narrow, by our tests."], "caution": "Some of these results are doubtful; see the notes after them.", "values": {"host_band_gap_eV": 2.04, "stable_charges": [1, 0], "further_charges_may_be_stable": true, "transition_levels": [{"charges": "+1/0", "above_valence_band_eV": null, "below_conduction_band_eV": null}]}, "structure": {"cell": {"a": 18.019, "b": 6.888, "c": 12.241, "beta": 89.69}, "sites": [["Ba", "4e", 0.0783, 0.0083, 0.1478], ["Ba", "4e", 0.2545, 0.0682, 0.4719], ["Ba", "4e", 0.4231, 0.516, 0.3271], ["P", "4e", 0.1389, 0.5459, 0.3326], ["P", "4e", 0.3619, 0.0206, 0.1673], ["Se", "4e", 0.0695, 0.716, 0.8975], ["Se", "4e", 0.0908, 0.2309, 0.8927], ["Se", "4e", 0.1248, 0.5472, 0.1537], ["Se", "4e", 0.2486, 0.5856, 0.409], ["Se", "4e", 0.2513, 0.1429, 0.2005], ["Se", "4e", 0.3781, 0.7345, 0.0913], ["Se", "4e", 0.4199, 0.0098, 0.326], ["Se", "4e", 0.421, 0.2345, 0.0646]], "relaxed_in": "r²SCAN+rVV10", "starting_structure": "a calculated one from the Materials Project"}, "ground_state": {"method": "r²SCAN+rVV10", "program": "our DFT code", "energy_above_hull_meV_per_atom": 7, "magnetic_order": "none"}, "notes_on_the_results": {"notes": ["VASP then ran HSE06 on two of the defect's structures and on the perfect cell, with the atoms held. Those are the states that were stable in r²SCAN or might become so, and the hybrid hasn't tested any other charge. The valence-band top is the perfect cell's highest level, moved by r²SCAN's step from its k-point to the true top, and the gap of 2.0 eV is HSE06's by our DFT code.", "As the Fermi level rises through the gap, the defect's charge goes from +1 to 0. (+1/0) isn't settled: at a charge of 0, the search for a trapped electron found only one that has at most a quarter of its orbital on any one atom, and whose depth this method can't give. It isn't known whether the defect can turn negative.", "Counting from the valence-band top, the study from r²SCAN+rVV10's energies, in the same gap, has (+1/0) not settled.", "At a charge of +1, it has 4 Se at 2.55 to 2.59 Å and 2 P at 2.82 to 2.86 Å.", "In HSE06 some of the charge is in a band at a charge of 0, so that state is left out.", "These further numbers aren't settled. A state at a charge of 0 isn't counted, since some of the charge is in a band. If it is counted, then by HSE06's own states, at +1 and 0, (+1/0) lies 0.12 eV inside the conduction band. The energy of an electron in a wide orbital depends on the cell. At its one k-point, the perfect crystal's lowest empty level lies 0.26 eV above the conduction-band bottom, and the electron gains up to 0.04 eV by exchange with itself.", "The remaining notes are on the crystal's structure and ground state.", "Learned potentials relaxed some other structures of this formula and put them higher, and DFT didn't calculate them, so one may still be lower."], "on_the_method": {"known_error": "This sort of defect wasn't checked systematically, but donors' levels deeper than 0.1 eV were 0.3 eV from measured ones on average, and anion vacancies' 0.5 eV."}}, "run_times": {"this_property": ["Our DFT code, r²SCAN single point, 2 runs (52 atoms): 12 s (8 k-points) and 31 s (30 k-points) on 16 vCPUs (AMD EPYC).", "Our DFT code, r²SCAN single point with band energies, 3 runs (52 atoms): from 19 s (8 k-points, bands at 5 k-points) to 51 s (8 k-points, bands at 32 k-points) on 16 vCPUs (AMD EPYC), summing to 1.7 min.", "Our DFT code, HSE06 single point (52 atoms, 4 k-points): 7.3 min on 32 vCPUs (AMD EPYC).", "Our DFT code, r²SCAN DFPT Γ-point phonons, permittivity and Born charges with their ground state (52 atoms, 12 k-points, further k-points of its own for the field's response): 15 min on 16 vCPUs (AMD EPYC).", "pydefect, finite-size charge corrections, 11 runs: 2 to 4 s each on 4 vCPUs, summing to 28 s.", "Its runs, timed or not, include those on the perfect crystal, and the semilocal search for the defect's structures."]}}